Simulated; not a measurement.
{"conductor": "TiSi (FeB type)", "space_group": "Pnma", "grain_boundary": "asymmetric 51° boundary (7 -1 2)/(5 -3 -2)", "series": ["Asymmetric high-angle grain boundaries in TiSi (FeB type)"], "method_of_the_energies": "Plane-wave PAW DFT in our DFT code, at 0 K, without vibrations or spin–orbit coupling. The periodic cell has 288 atoms, and two boundaries about 15 Å apart, which an inversion makes alike. r²SCAN relaxed its atoms (to 0.015 eV/Å, on a coarser mesh, and without the program's test for saddles) and its third vector. The energies are single points on a mesh of 16 k-points in the whole zone, in a single layer along the normal, with a Gaussian smearing of 0.15 eV extrapolated to none, and with the search for lower electronic states on. Those in PBEsol and RPBE are on r²SCAN's structures, scaled evenly to each method's own bulk volume. The plane waves fade out smoothly around 450 eV in r²SCAN, 450 eV in PBEsol and 450 eV in RPBE. The boundary's energy is the excess over the perfect crystal, strained as each grain is, on the same k-points in the plane, so that much of their error cancels.", "method_of_the_resistance": "Landauer transmission at zero bias between two semi-infinite perfect crystals, from plane-wave PAW DFT in our DFT code, in r²SCAN, PBEsol and LAK (the meta-GGA of Lebeda, Aschebrock and Kümmel), all on one structure. The junction's potential comes from a slab of 432 atoms, with about 15 Å or more of each crystal, k-points that span 38 Å or more, a Gaussian smearing of 0.1 eV and no search for lower electronic states. Each crystal's potential comes from a bulk run of its own. The plane waves fade out smoothly around 360 eV in r²SCAN, 330 eV in PBEsol and 570 eV in LAK. The conductance per area, G, is averaged over the electrons' energies at 300 K, with the atoms at rest, and is summed over 38 inequivalent k-points in r²SCAN, on a fixed mesh of 12×6. With G₁ and G₂ the perfect crystals' ballistic conductances, the specific resistance is 1/G − (1/G₁ + 1/G₂)/2, a formula that takes the arriving electrons' directions to be randomised. 1 fΩ m² is 10⁻¹⁵ Ω m². The junction is one boundary of the periodic cell, cut midway to the next on each side, and not relaxed again. The program's second, refined self-consistent run was left out.", "structure_found_by": "Learned potentials only proposed the structures. 4 independent searches, and one more from their best, made 8,436 trials on the learned PET-MAD-XS, many with annealing, that varied the grains' slide and the boundary's number of atoms, and exchanged unlike atoms, at the crystal's own composition. The learned PET-MAD ranked the best, and another learned potential annealed the lowest again. r²SCAN relaxed 20 candidates, and this is the lowest that ended soundly, as the relaxation's mesh ranked them. No larger repeat was tried, and the search kept the boundary to a layer about 10 Å thick.", "tests": "These tests began from our usual meshes, which have a single layer of k-points along the normal. We tested one randomly drawn high-angle boundary in each of nine conductors, in r²SCAN. Grains about 1.7 times as thick changed the energy by at most 3%. Outside MoSi2, they changed the resistance by 4% in Cu and by under 2% in the rest. In six, 18 Å of each crystal in place of 11, and a finer sum over k-points, each changed the resistance by under 1%. MoSi2's changed by 7% with a longer slab and by 2% with a finer sum. Searches twice as long, from other seeds, changed the energy by at most 1.9% for eight boundaries in elemental metals and eight in compounds, but two of their resistances by 5 and 9%. For one boundary each in CoAl, RhAl, IrAl, NiSi and NiSi2, 22 Å of each crystal in place of 15 changed the resistance by at most 0.4%, though a crystal's potential had strayed by up to 0.5 eV. On 15 ordered grain boundaries in 11 conductors, 25 Å of each crystal in the slab changed the resistance by at most 0.5%. As a second code, SIESTA with TBtrans repeated 21 of our smaller general boundaries and faults in PBEsol, on the same structures and by the same formula. Of those, 9 had guests, and all were drawn at random. Our DFT code's whole resistance differed from SIESTA's by a median 0.9%, and by at most 19%.", "lab_check": "We found no usable measurement of the resistance of a boundary or fault in such a compound. On elemental metals' clean boundaries this method missed its lab check, as in earlier studies, since real polycrystals resisted up to several times as much. These energies haven't been compared with measurements.", "geometry": {"chosen": "At random, from the boundaries with unlike planes on the two sides that fit a small periodic cell, are turned by over 15° and lie over 10° from a symmetric one. It stands for a general boundary, but isn't a draw from a real film's.", "lower grain": {"plane": "(7 -1 2)", "along_x": "[0 -2 -1]"}, "upper grain": {"plane": "(5 -3 -2)", "along_x": "[-1 -1 -1]"}, "disorientation_deg": 51, "that_smallest_equivalent_rotation's_axis_from_the_boundary's_normal_deg": 89, "largest_strain_of_either_grain_in_the_plane_percent": 0.97, "r²SCAN_lattice_constants_A": [6.506, 3.631, 4.99]}, "doubts": ["Some of these results are doubtful; see the notes after them."], "energy_J_m2": {"r²SCAN": 1.58, "PBEsol": 1.55, "RPBE": 1.39}, "resistance": {"r²SCAN": {"specific_resistance_fOhm_m2": 6.05, "conductance_per_fOhm_m2": 0.09786, "perfect_crystal's_ballistic_conductance_per_fOhm_m2": {"lower grain": 0.239, "upper grain": 0.241}, "percent_of_channels_reflected": {"lower grain": 59.0, "upper grain": 59.3}, "percent_that_must_reflect_for_want_of_a_channel_at_the_same_wavevector_of_this_cell": {"lower grain": 17.0, "upper grain": 18.0}, "change_in_the_resistance_on_every_other_k_point_percent": -2.0}, "PBEsol": {"specific_resistance_fOhm_m2": 5.74, "conductance_per_fOhm_m2": 0.1025, "perfect_crystal's_ballistic_conductance_per_fOhm_m2": {"lower grain": 0.248, "upper grain": 0.25}, "percent_of_channels_reflected": {"lower grain": 58.6, "upper grain": 59.0}, "percent_that_must_reflect_for_want_of_a_channel_at_the_same_wavevector_of_this_cell": {"lower grain": 16.0, "upper grain": 17.0}, "change_in_the_resistance_on_every_other_k_point_percent": -3.3}, "LAK": {"specific_resistance_fOhm_m2": 6.17, "conductance_per_fOhm_m2": 0.09611, "perfect_crystal's_ballistic_conductance_per_fOhm_m2": {"lower grain": 0.236, "upper grain": 0.237}, "percent_of_channels_reflected": {"lower grain": 59.2, "upper grain": 59.4}, "percent_that_must_reflect_for_want_of_a_channel_at_the_same_wavevector_of_this_cell": {"lower grain": 16.0, "upper grain": 16.0}, "change_in_the_resistance_on_every_other_k_point_percent": -1.0}}, "its_range_across_methods_as_percent_of_their_mean": 7.2, "resistivity_that_one_such_boundary_across_a_line_every_10_nm_would_add_uOhm_cm": {"r²SCAN": 60.5, "PBEsol": 57.4, "LAK": 61.7}, "resistance_over_that_of_a_wall_that_scatters_every_electron_at_random": {"r²SCAN": 1.4, "PBEsol": 1.4, "LAK": 1.5}, "copper_by_the_same_methods": {"of": "the mean of six asymmetric high-angle grain boundaries", "specific_resistance_fOhm_m2": {"r²SCAN": 0.185, "PBEsol": 0.184, "LAK": 0.19}, "this_one's_over_that": {"r²SCAN": 33, "PBEsol": 31, "LAK": 32}}, "another_form_of_this_boundary": {"about": "In r²SCAN, the highest form on which one of the searches ended, as the relaxation's mesh ranked them.", "energy_J_m2": 1.7, "specific_resistance_fOhm_m2": 5.72}, "the_boundary": {"about": "In r²SCAN, against the perfect crystal with as many atoms. An atom is disturbed if its dozen or so nearest neighbours lie, as a root mean square, over 0.24 Å from their places on either side, where one of the wrong element counts as missing.", "repeat's_area_A2": 140.2, "excess_volume_A3_per_A2": 0.17, "disturbed_atoms_per_nm2": 45.7, "thickness_of_their_layer_A": 7.1, "change_in_pairs_within_2.97_A_per_nm2": {"Si–Si": 2.1, "Si–Ti": -10.7, "Ti–Ti": 7.8}, "shortest_distances_A": {"Si–Si": {"here": 2.26, "in_the_bulk": 2.39}, "Si–Ti": {"here": 2.42, "in_the_bulk": 2.56}, "Ti–Ti": {"here": 2.65, "in_the_bulk": 3.19}}, "roomiest_hole's_distance_to_its_atoms_A": {"here": 2.24, "in_the_bulk": 2.04}}, "structure": {"repeat_in_the_plane_A": [[8.8894, 0.0, 0.0], [-3.4542, 15.7685, 0.0]], "lower_crystal": {"fills_the_heights_below_A": 0.0, "vectors_A": [[-8.8894, 0.0, 0.0], [3.4542, -15.7685, 0.0], [3.0314, -1.8722, 0.8443]], "atoms_A": [["Ti", 0.802, 11.571, 3.144], ["Ti", -1.442, 10.605, 1.077], ["Ti", -2.13, 11.028, 4.442], ["Ti", 1.489, 11.148, -0.221], ["Si", -0.568, 9.406, 3.181], ["Si", -0.072, 12.77, 1.041], ["Si", -0.677, 13.312, 4.351], ["Si", 0.036, 8.864, -0.13]]}, "atoms_between_A": [["Si", 5.391, 6.91, 0.117], ["Ti", 3.918, 4.632, 0.189], ["Si", -3.099, 14.639, 0.198], ["Ti", 4.437, 12.46, 0.272], ["Ti", 4.029, 1.423, 0.579], ["Si", -0.776, 15.012, 0.648], ["Ti", 4.534, 9.268, 0.658], ["Si", 3.059, 6.993, 0.707], ["Si", -0.476, 5.047, 0.942], ["Ti", 6.952, 2.762, 1.039], ["Si", -0.053, 12.754, 1.069], ["Ti", -1.423, 10.587, 1.11], ["Ti", 3.623, 15.307, 1.451], ["Ti", -1.334, 7.407, 1.476], ["Si", 2.275, 13.134, 1.523], ["Si", 6.077, 5.126, 1.527], ["Si", 2.545, 3.163, 1.776], ["Ti", 1.098, 0.873, 1.901], ["Ti", 1.606, 8.738, 1.934], ["Si", 2.999, 10.883, 1.946], ["Ti", -2.229, 13.438, 2.288], ["Ti", 1.687, 5.537, 2.302], ["Si", 0.214, 3.262, 2.354], ["Si", 5.323, 11.264, 2.39], ["Si", 5.57, 1.284, 2.619], ["Ti", 0.68, 14.772, 2.738], ["Ti", 4.613, 6.86, 2.763], ["Si", 6.02, 9.001, 2.789], ["Ti", 4.693, 3.661, 3.113], ["Ti", 0.866, 11.57, 3.192], ["Si", 3.235, 1.37, 3.207], ["Si", -0.53, 9.409, 3.233], ["Si", 5.163, 15.175, 3.501], ["Ti", 7.62, 5.013, 3.57], ["Si", 0.149, 7.166, 3.584], ["Ti", 3.762, 12.908, 3.617], ["Ti", 7.703, 1.803, 3.915], ["Si", 2.479, 7.544, 4.05], ["Si", 2.822, 15.272, 4.078], ["Ti", 3.917, 9.702, 4.108], ["Si", -0.686, 13.314, 4.307], ["Ti", 1.757, 3.121, 4.384], ["Si", 3.124, 5.271, 4.439], ["Ti", -2.101, 10.96, 4.502], ["Ti", -1.598, 15.664, 4.839], ["Si", 5.444, 5.671, 4.862], ["Ti", 6.923, 7.786, 4.92], ["Si", -2.938, 13.403, 4.962], ["Ti", 4.783, 1.266, 5.228], ["Si", 6.14, 3.421, 5.241], ["Si", 2.475, 11.537, 5.312], ["Ti", 0.972, 9.186, 5.36], ["Si", -0.39, 3.82, 5.655], ["Ti", 0.966, 5.972, 5.667], ["Ti", 1.285, 13.899, 5.694], ["Si", 0.063, 11.585, 5.779], ["Si", 0.261, 1.584, 5.968], ["Ti", 4.396, 15.159, 6.132], ["Ti", 3.867, 7.264, 6.256], ["Si", 5.518, 9.371, 6.309], ["Si", 2.552, 1.735, 6.424], ["Ti", 3.911, 3.926, 6.513], ["Ti", 4.995, 11.86, 6.64], ["Si", 3.222, 9.727, 6.67], ["Ti", 6.992, 5.42, 6.873], ["Si", -0.528, 7.646, 7.086], ["Ti", 7.061, 2.023, 7.187], ["Si", 3.093, 13.339, 7.227], ["Si", 5.479, 0.012, 7.238], ["Ti", -1.213, 10.17, 7.375], ["Si", -2.408, 14.037, 7.465], ["Si", 1.735, 8.001, 7.647], ["Si", 2.383, 5.61, 7.727], ["Ti", 1.748, 11.334, 7.851], ["Si", -0.326, 12.87, 7.922], ["Ti", 0.699, 3.634, 8.044], ["Ti", -0.336, 15.482, 8.045], ["Si", 4.728, 5.659, 8.067], ["Ti", 0.637, 0.623, 8.25], ["Ti", 6.152, 7.734, 8.341], ["Si", 2.777, 2.263, 8.608], ["Si", 7.028, 3.819, 8.805], ["Ti", 4.582, 10.086, 8.86], ["Si", -2.401, 11.894, 8.984], ["Si", 7.097, 0.065, 8.993], ["Ti", 1.624, 14.012, 9.107], ["Ti", 4.545, 13.437, 9.196], ["Ti", 5.094, 1.629, 9.244], ["Si", 1.084, 5.84, 9.705], ["Si", -1.963, 9.672, 9.734], ["Ti", 0.099, 8.188, 9.743], ["Ti", 3.143, 7.418, 9.858], ["Ti", 3.249, 4.346, 9.886], ["Si", 2.11, 9.83, 9.889], ["Ti", 0.017, 11.379, 10.052], ["Si", 5.294, 6.09, 10.228], ["Ti", -1.542, 13.965, 10.417], ["Si", 5.413, 15.611, 10.574], ["Ti", 7.717, 2.131, 10.605], ["Si", 5.56, 3.699, 10.627], ["Si", 0.456, 15.708, 10.725], ["Ti", 7.675, 5.378, 10.801], ["Si", 0.795, 3.786, 10.809], ["Ti", 1.901, 1.488, 10.823], ["Si", 3.985, 9.634, 11.33], ["Si", 0.804, 13.427, 11.358], ["Ti", 2.885, 11.941, 11.369], ["Ti", 6.004, 8.073, 11.484], ["Ti", 2.882, 15.214, 11.561], ["Ti", 5.939, 11.282, 11.583], ["Si", 4.852, 13.581, 11.679], ["Si", -0.858, 9.776, 11.796], ["Si", -0.501, 7.441, 12.156], ["Si", 2.697, 3.652, 12.267], ["Ti", 1.577, 5.956, 12.27], ["Ti", 4.68, 1.989, 12.288], ["Ti", 1.537, 9.208, 12.422], ["Si", 3.517, 7.597, 12.482], ["Ti", 4.639, 5.291, 12.533], ["Si", 6.744, 3.797, 12.644], ["Si", -2.07, 13.445, 12.986], ["Si", 7.071, 1.46, 13.001], ["Ti", -0.106, 11.831, 13.105], ["Ti", 0.265, -0.016, 13.112], ["Ti", -0.123, 15.101, 13.266], ["Ti", 0.23, 3.227, 13.307], ["Si", 2.207, 1.61, 13.371], ["Si", 1.964, 13.594, 13.393], ["Si", 2.282, 11.252, 13.792], ["Si", 5.451, 7.455, 13.901], ["Ti", 4.345, 9.766, 13.911], ["Ti", 7.459, 5.854, 13.97], ["Ti", 4.333, 13.009, 14.118], ["Si", 6.31, 11.397, 14.149], ["Ti", -1.478, 9.072, 14.156], ["Si", 0.62, 7.6, 14.255], ["Si", 0.952, 5.27, 14.681], ["Si", 4.149, 1.477, 14.752], ["Ti", 2.678, 15.633, 14.767], ["Ti", 3.033, 3.78, 14.805], ["Ti", 2.993, 7.017, 14.974], ["Ti", 6.104, 3.1, 15.024], ["Si", 4.989, 5.414, 15.055], ["Si", 8.181, 1.62, 15.098]], "upper_crystal": {"fills_the_heights_above_A": 15.293, "vectors_A": [[8.8894, 0.0, 0.0], [-3.4542, 15.7685, 0.0], [-1.3277, -5.9843, 0.8357]], "atoms_A": [["Ti", 4.129, 13.448, 17.282], ["Ti", 4.324, 13.005, 14.14], ["Ti", 1.317, 12.887, 15.82], ["Ti", 7.135, 13.565, 15.603], ["Si", 3.394, 11.399, 15.927], ["Si", 5.059, 15.053, 15.495], ["Si", 2.143, 15.057, 17.231], ["Si", 6.309, 11.396, 14.191]]}}, "notes_on_the_results": {"doubts": ["Fewer than two of the independent searches ended on a form that r²SCAN puts within 0.03 J/m² of this one, so a lower one may well exist."]}, "run_times": ["r²SCAN relaxation of the bulk, in our DFT code (8 atoms): 14 s on one H100.", "r²SCAN relaxation of the two strained crystals, in our DFT code (8 atoms): 35 s on one H100.", "search for the boundary's low forms, on the learned potentials PET-MAD-XS and PET-MAD, 5 runs: 6,964 to 7,138 s each on 32 vCPUs (AMD EPYC).", "anneals by molecular dynamics, and relaxations with a learned potential, and not DFT, 3 runs (288 to 300 atoms): 528 to 706 s each on one shared H100.", "r²SCAN relaxation of a form of the boundary, in our DFT code, 20 runs (284 to 304 atoms): 230 to 1,332 s each on 16 vCPUs (AMD EPYC, AMD EPYC 9755, AMD EPYC 9R45, Intel Xeon, Intel Xeon 6975P-C, Intel Xeon Platinum 8259CL).", "r²SCAN single points of the grains' perfect crystals, in our DFT code, 2 runs (8 atoms): 28 to 127 s each on 16 vCPUs (AMD EPYC 9755, Intel Xeon).", "r²SCAN single point of the bicrystal, in our DFT code, 2 runs (288 to 304 atoms): 4,666 to 7,319 s each on 32 vCPUs (AMD EPYC 9755).", "PBEsol relaxation of the bulk, in our DFT code (8 atoms): 16 s on one H100.", "PBEsol single point of the bicrystal, in our DFT code (288 atoms): 1,943 s on 32 vCPUs (Intel Xeon).", "PBEsol single points of the grains' perfect crystals, in our DFT code (8 atoms): 86 s on 16 vCPUs (Intel Xeon 6975P-C).", "RPBE relaxation of the bulk, in our DFT code (8 atoms): 15 s on one H100.", "RPBE single point of the bicrystal, in our DFT code (288 atoms): 1,710 s on 32 vCPUs (Intel Xeon).", "RPBE single points of the grains' perfect crystals, in our DFT code (8 atoms): 84 s on 16 vCPUs (AMD EPYC 9755).", "r²SCAN transmission in our DFT code, 2 runs (432 to 440 atoms): 235 to 261 s each on one H100.", "PBEsol transmission in our DFT code (432 atoms): 224 s on one H100.", "LAK transmission in our DFT code (432 atoms): 743 s on one H100."]}